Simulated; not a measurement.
{"formula": "LiGaSeS", "space_group": "Cc", "property": "spin–orbit splittings at the band edges", "method": {"name": "r²SCAN with spin–orbit coupling", "program": "dft", "known_error": "In our tests on 11 semiconductors with no atom heavier than tellurium, r²SCAN's split-off energies were typically 5% under the measured ones (in Carrier and Wei, arXiv:cond-mat/0403409), while its gaps are usually too narrow, and its spin splittings have had only one test against measurement (Sakano et al., arXiv:1205.3005)."}, "notes": ["The bands, and so the gap, were made self-consistent with spin–orbit coupling, with no atom moved.", "The remaining notes are on the crystal's structure and ground state.", "The gap in r²SCAN is typically 20 to 30% too narrow, by our tests."], "values": {"r²SCAN_gap_without_the_coupling_eV": 3.09, "r²SCAN_gap_with_the_coupling_eV": 3.05, "valence_top_at": "Γ", "conduction_bottom_at": "Γ", "valence_split_off_energy_eV": 0.25, "valence_spin_splitting_meV": 4, "valence_spin_splitting_coefficient_α_eV_Å": 0.14, "conduction_spin_splitting_meV": 0, "conduction_spin_splitting_coefficient_α_eV_Å": 0.12}, "structure": {"cell": {"a": 8.097, "b": 8.101, "c": 6.591, "beta": 126.92}, "sites": [["Li", "4a", 0, 0.1366, 0], ["Ga", "4a", 0.0169, 0.3803, 0.5002], ["Se", "4a", 0.1463, 0.1323, 0.7499], ["S", "4a", 0.1263, 0.3884, 0.2504]], "relaxed_in": "r²SCAN", "starting_structure": "a calculated one, made by putting other elements into a structure from the Materials Project or the Crystallography Open Database and relaxing it with the learned potential PET-OMat"}, "ground_state": {"method": "r²SCAN", "program": "dft", "energy_above_hull_meV_per_atom": 3, "magnetic_order": "none"}, "notes_on_the_results": {"notes": ["Without the coupling, the valence edge at Γ has three levels within 258 meV. With it, the second pair of levels there lies 206 meV lower than the first, and the third 413 meV lower. That fits one threefold level which the crystal field has split, with a split-off energy of 254 meV, though the levels' orbitals weren't examined.", "Without the coupling, the conduction edge isn't a threefold level that lies clear of the other bands, so it gets no split-off energy.", "Spins at the valence edge: the band's two branches lie 4.0 meV apart. The edge lies 0.016 Å⁻¹ from Γ, where time reversal makes them meet, and under 1 meV higher than the band there. Near Γ they part by 2αk, with a linear coefficient α of 0.14 eV Å along [1 0 1], 0.09 along [0 1 0], and next to nothing at right angles to both. The spins mix Rashba's pattern with Dresselhaus's. Their component along any one axis makes up at most 69% of their squared length, with each direction of k weighted by its splitting squared. Rashba's pattern makes up 27% of the spins' squared length, with the same weights.", "Spins at the conduction edge: the band's two branches lie within 1 meV of each other. Near Γ they part by 2αk, with a linear coefficient α of 0.12 eV Å along [1 0 2], 0.10 along [0 1 0], and next to nothing at right angles to both. The spins circle round the point at right angles to k, in Rashba's pattern. Their component along any one axis makes up at most 60% of their squared length, with each direction of k weighted by its splitting squared. Rashba's pattern makes up 99% of the spins' squared length, with the same weights."]}, "run_times": {"this_property": ["r²SCAN+SOC single point with band energies (8 atoms, 60 k-points, with a search for the band edges over many further k-points): 27 s on 16 vCPUs (Intel Xeon)."]}}